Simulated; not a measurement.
{"formula": "CuHg(SeO3)2", "space_group": "P2_1/c", "property": "band gap", "method": {"name": "HSE06, without phonons or spin–orbit coupling, but for the values that name the coupling", "program": "dft", "known_error": "In our tests on nine magnetic oxides of copper, HSE06's gap was always wider than the measured one, by 1.4 eV on average."}, "notes": ["Whether the gap is direct is judged in the zone of the magnetic cell, which is twice as large as the crystal's primitive cell and folds its bands.", "Excitations within a partly filled d shell can absorb light far below this gap.", "That is with the moments along c, and is only an estimate, since a magnet's band edges may be other states in the two methods.", "The remaining notes are on the crystal's structure and ground state.", "r²SCAN can choose the wrong magnetic order, or give one to a crystal that really has none."], "structure": {"cell": {"a": 7.568, "b": 10.494, "c": 7.494, "beta": 94.72}, "sites": [["Cu", "4e", 0.1837, 0.0845, 0.4796], ["Hg", "4e", 0.2402, 0.0576, 0.0111], ["Se", "4e", 0.0673, 0.7188, 0.7452], ["Se", "4e", 0.4487, 0.6051, 0.1876], ["O", "4e", 0.0376, 0.6215, 0.922], ["O", "4e", 0.0458, 0.6132, 0.5692], ["O", "4e", 0.1356, 0.2087, 0.285], ["O", "4e", 0.2895, 0.0111, 0.7033], ["O", "4e", 0.367, 0.014, 0.3427], ["O", "4e", 0.4916, 0.6358, 0.4102]], "relaxed_in": "r²SCAN", "starting_structure": "a measured one from the Crystallography Open Database"}, "values": {"band_gap_eV": 3.86, "gap_type": "direct", "least_direct_gap_eV": 3.86, "band_gap_with_spin_orbit_eV": 3.85, "sizes_of_the_largest_moments_within_atomic_spheres_μB": {"Cu": 0.75}}, "ground_state": {"method": "r²SCAN", "program": "dft", "energy_above_hull_meV_per_atom": 0, "band_gap_eV": 1.72, "band_gap_with_spin_orbit_eV": 1.71, "magnetic_order": "antiferromagnetic"}, "notes_on_the_results": {"notes": ["The gap with spin–orbit coupling is HSE06's, less the 0.01 eV that the coupling takes from the gap in r²SCAN on this structure."]}, "run_times": {"this_property": ["HSE06 single point with band energies (80 atoms, 4 k-points, bands at 2 k-points, spin-polarised): 3.5 min on 32 vCPUs (AMD EPYC)."]}}